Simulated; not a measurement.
{"formula": "Rb2Sr2NpO6", "space_group": "C2/m", "property": "relaxed structure and formation energy", "method": {"name": "r²SCAN+U (U = 1 eV on Np)", "program": "dft", "known_error": "On 18 oxides and halides of Np and Pu in our tests, each left out of the fit of its elements' energies, it missed measured formation enthalpies by 0.04 eV per atom on average, but, partly against estimated enthalpies, it put some halides 0.05 to 0.27 too low."}, "notes": ["A learned potential took the relaxation's first steps, and DFT finished it. No distortion of lower symmetry was looked for, except any that an order of spins or orbitals brings, so the crystal may be unstable against one.", "The values with spin–orbit coupling rest on a further run, with no atom moved and the spins started along c. All the others leave it out.", "The hull is built from a list of measured and predicted phases of these elements, in the same method. Most of those were relaxed by a learned potential and then loosely by DFT, which in a few left the potential's cell as it was.", "The energies of the metals with a U, and of O₂, F₂ and Cl₂, each have a shift that is fitted to measured formation enthalpies.", "A label such as O1 counts that element's sites, in the structure's order.", "The formation energy is relative to bcc Rb, fcc Sr (ferromagnetic in r²SCAN, unlike the real metal; the moments lower that metal by about 8 meV per Sr atom), Np's fitted energy and O₂'s fitted energy.", "Our list of phases has no other structure of this formula, so none was compared.", "The moments on neptunium are the spins alone, without the orbital moment, which opposes the spin and is usually as large or larger. The real moments on neptunium, and their order, may be quite different, or they may vanish.", "Neptunium has no stable isotope, so this crystal is radioactive.", "The formation energy isn't corrected for spin–orbit coupling.", "In our tests on NpO₂ and PuO₂, the gap in r²SCAN+U was 0.9 to 1.4 eV too narrow (against the measured gaps in McCleskey et al., J. Appl. Phys. 113, 013515, 2013).", "With spin–orbit coupling a gap in r²SCAN+U is usually too narrow, so it needn't be nearer the real one than the gap without.", "r²SCAN+U can choose the wrong magnetic order, or give one to a crystal that really has none."], "caution": "Some of these results are doubtful; see the notes after them.", "values": {"formation_energy_eV_per_atom": -2.784, "energy_above_hull_meV_per_atom": 15, "band_gap_eV": 3.08, "gap_is_direct": true, "least_direct_gap_eV": 3.08, "density_g_per_cm3": 5.12, "volume_Å3_per_atom": 20.04, "magnetic_order": "ferromagnetic", "kind_of_order_is_decided_in_this_method": false, "net_moment_μB_per_formula_unit": 1.0, "band_gap_with_spin_orbit_eV": 2.75, "dimensions_of_bonding": 3, "is_polar": false, "nearest_neighbours_Å": {"Np–O": 2.08, "Sr–O": 2.49, "Rb–O": 2.88}, "neighbours": {"Rb": "6 O (2 at 2.88, 2 at 2.90 and 2 at 3.18 Å)", "Sr": "6 O (2 at 2.49, 2 at 2.53 and 2 at 2.55 Å)", "Np": "6 O (2 at 2.08 and 4 at 2.09 Å) [NpO₆ octahedron, angles 85 to 95°]", "O1": "1 Np at 2.08 Å, 2 Sr at 2.53 Å and 2 Rb at 2.88 Å", "O2": "1 Np at 2.09 Å, 2 Sr at 2.49 and 2.55 Å and 2 Rb at 2.90 and 3.18 Å"}, "shortest_distances_of_other_pairs_Å": {"Sr–Sr": 3.47, "Rb–Rb": 3.58, "Sr–Np": 3.59, "Rb–Sr": 3.86, "Rb–Np": 3.89}, "lowest_mixture_of_other_formulas": [{"formula": "Rb2NpO4", "space_group": "I4/mmm", "share_of_atoms": 0.636, "formation_energy_eV_per_atom": -2.655, "structure_is_from": "the Materials Project"}, {"formula": "SrO", "space_group": "Fm-3m", "share_of_atoms": 0.364, "formation_energy_eV_per_atom": -3.05, "structure_is_from": "the Materials Project"}], "energy_above_that_mixture_meV_per_atom": 15}, "structure": {"cell": {"a": 6.322, "b": 10.646, "c": 6.868, "beta": 107.48}, "sites": [["Rb", "4g", 0, 0.171, 0], ["Sr", "4h", 0, 0.337, 0.5], ["Np", "2c", 0, 0, 0.5], ["O", "4i", 0.2162, 0, 0.3244], ["O", "8j", 0.194, 0.1448, 0.6699]], "relaxed_in": "r²SCAN+U (U = 1 eV on Np)", "before_relaxation": {"source": "a calculated one from the Alexandria database", "space_group": "C2/m", "cell": {"a": 6.366, "b": 10.739, "c": 6.945, "beta": 107.09}, "sites": [["Rb", "4g", 0, 0.1687, 0], ["Sr", "4h", 0, 0.3366, 0.5], ["Np", "2c", 0, 0, 0.5], ["O", "4i", 0.2177, 0, 0.3255], ["O", "8j", 0.1924, 0.1443, 0.669]]}}, "notes_on_the_results": {"notes": ["The lowest orders that were compared lie within 1 meV per magnetic atom of each other, so in this method the crystal would order only below about 10 K, if at all, unless other pairs of spins couple more strongly.", "Through its 6 O, Sr shares edges with 3 Sr and 3 Np. Through its 6 O, Np shares edges with 6 Sr. That count leaves out Rb.", "The relaxed crystal is itself among the listed phases, one from Alexandria.", "The magnetic order is undecided, since the lowest states are too close to rank with confidence.", "Occupations of the f shells' natural orbitals, out of 1 for each spin, with U = 1 eV on Np: Np, majority 1.00, 0.38, 0.36 × 2, 0.14, 0.13, 0.12 and minority 0.28, 0.26, 0.25, 0.13, 0.12 × 2, 0.00. These 5f orbitals are found without spin–orbit coupling, which would mix them, so the real states are combinations of them.", "The electrons with a U may settle in several states, and this is the lowest that a search found in this cell.", "The band gap is direct, at Γ. Both edges of the gap belong to the majority spin. The valence bands are as high at the zone-boundary point k = (0, 0, 0.5), to within 0.01 eV. Here k is in the reciprocal axes of the conventional cell."]}, "run_times": {"relaxation_and_ground_state": ["The learned potential PET-OMat, first guess at the structure, which DFT may not use (11 atoms): 12 s on 4 vCPUs (AMD EPYC).", "r²SCAN+U single point, 13 runs: from 18 s (11 atoms, 30 k-points, light settings) to 77 s (22 atoms, 16 k-points, spin-polarised, light settings) on 4 vCPUs (Intel Xeon), summing to 7.9 min.", "r²SCAN+U single point, 6 runs (spin-polarised): from 11 s (22 atoms, 18 k-points, light settings) to 38 s (22 atoms, 96 k-points) on 16 vCPUs, summing to 1.8 min.", "r²SCAN+U search for the lowest filling of the orbitals, 2 runs (11 atoms, 18 k-points, spin-polarised, light settings): 18 s to 1.7 min each on 4 vCPUs (Intel Xeon).", "r²SCAN+U relaxation (11 atoms, 45 k-points, spin-polarised, 6 steps): 60 s on 16 vCPUs (Intel Xeon).", "r²SCAN+U single point with band energies, 2 runs (11 atoms, 192 k-points, spin-polarised): 42 s (bands at 98 k-points) and 46 s (bands at 35 k-points) on 16 vCPUs (Intel Xeon).", "r²SCAN+U single point with band energies (11 atoms, 30 k-points, bands at 19 k-points, spin-polarised): 32 s on 4 vCPUs (Intel Xeon).", "r²SCAN+U+SOC single point with band energies, 2 runs (11 atoms, 30 k-points): 25 s (bands at 19 k-points) and 51 s (with a search for the band edges over many further k-points) on 16 vCPUs (AMD EPYC).", "Together these used 2.2 vCPU-hours."]}}